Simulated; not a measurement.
{"formula": "Sr6MgAu2", "space_group": "Immm", "property": "magnetic ground state among collinear orders", "method": {"name": "r²SCAN", "program": "dft", "known_error": "On metals with no moment on V to Ni or in an f shell in our tests, it told rightly whether a magnet has a net moment or is an antiferromagnet in 4 of 7, gave moments to 7 of 18 that have no magnetic order, and made weak magnets' moments several times too large. Its competing phases and elements may have used any of our builds. Put on one zero, their energies agreed within 0.13 meV per atom in nine of ten, but about one magnetic run in fifty ended in another state."}, "notes": ["The moments are spins alone, and a site's is that within a sphere whose radius is about 0.4 of its atom's shortest bond.", "A label such as Sr1 counts that element's sites, in the structure's order.", "The values with spin–orbit coupling rest on a further run, with no atom moved and the spins started along c. All the others leave it out.", "r²SCAN can give a metal moments that are too large, or that the real one lacks, and can choose the wrong order."], "caution": "Some of these results are doubtful; see the notes after them.", "structure": {"cell": {"a": 10.533, "b": 10.908, "c": 12.053}, "sites": [["Sr", "8l", 0, 0.1938, 0.2428], ["Sr", "8m", 0.3182, 0, 0.3407], ["Sr", "8n", 0.2936, 0.1765, 0], ["Mg", "2a", 0, 0, 0], ["Mg", "2c", 0.5, 0.5, 0], ["Au", "4g", 0, 0.3019, 0], ["Au", "4j", 0.5, 0, 0.1315]], "relaxed_in": "r²SCAN", "starting_structure": "a calculated one from the Alexandria database"}, "values": {"magnetic_order": "antiferromagnetic", "kind_of_order_is_decided_in_this_method": true, "net_moment_μB_per_formula_unit": 0.0, "site_moments_μB": {"Sr1": 0.0, "Mg1": [0.04, -0.04, 0.0], "Mg2": [0.15, -0.15]}, "with_spin_orbit": {"sizes_of_spin_moments_μB": {"Mg": {"from": 0.0, "to": 0.17}}}, "without_it_on_the_same_k_points": {"sizes_of_spin_moments_μB": {"Mg": {"from": 0.0, "to": 0.17}}}, "list_of_orders": [{"order": "parallel spins on Mg2 with the smaller Mg2 opposed (0.2 μB on only half of the Mg)", "energy_meV_per_magnetic_atom": -0.3}, {"order": "parallel spins", "energy_meV_per_magnetic_atom": 0}, {"order": "spins opposed in half of the Mg2–Mg2 pairs at 9.68 Å", "energy_meV_per_magnetic_atom": 28}, {"order": "no moments", "energy_meV_per_magnetic_atom": 33}]}, "ground_state": {"method": "r²SCAN", "program": "dft", "energy_above_hull_meV_per_atom": 25}, "notes_on_the_results": {"notes": ["By their coarse meshes of k-points, the list's energies can be several meV off.", "Spins are opposed in 1/4 of the Mg2–Mg2 pairs at 9.68 Å and in none at 10.53 Å. The spins form (011) layers 8.1 Å apart, two up and two down. With its spins parallel, the net moment is 0.80 μB per formula unit, which counts the spin outside the spheres too.", "This is the lowest state found from five collinear starts. The list's distances and energies, per magnetic atom, are from rougher runs with fewer k-points, on the structure relaxed from parallel spins. The order that ends lowest has 1/4 at 9.68 Å opposed. With the two compared states relaxed and with the full k-points, this state lies 9.4 meV per magnetic atom below the state that is the list's zero. The atoms that count as magnetic here are half of the Mg.", "In its magnetic order, a distortion strains the crystal by up to 0.2% and shifts atoms by up to 0.01 Å, which is averaged out in the structure that is given."]}}